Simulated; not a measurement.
{"formula": "ScTaB4", "space_group": "Immm", "property": "orbital make-up of the electronic states", "method": {"name": "r²SCAN, with Löwdin's projections of the states", "program": "our DFT code", "known_error": "In our tests on 61 crystals, our DFT code and VASP agreed within 0.05 eV on a centre and 1 point on a share nine times in ten, but another choice of orbitals often changes a share by 10 to 60% of itself, and typically moves a centre by 0.1 eV, or by 0.3 for an early metal's d and 0.7 for a metal's p."}, "notes": ["Our DFT code projects the states on free atoms' orbitals, made orthogonal by Löwdin's method, and our own script averages over energy, so counts and shares are approximate.", "A shell's centre is the mean energy of the middle 80% of its filled states, over all its element's atoms, and its marks are the means around their 10% and 90% points. Its count includes its share of the bonds, so a formally empty shell has one too.", "Energies are from the Fermi level, and states are counted down to −17 eV. A shell may have gaps between its marks, so its centre is a mean and needn't be a level. Weight in a distant band can pull a mark far out, and the centre too.", "Densities of states are of both spins, and are converged to about 5%, except beside narrow peaks and in dips. Those at the Fermi level are averaged over about 0.1 eV, so beside a steep edge they take in its tail.", "The rest of the states lies in shells that aren't named, such as most elements' outer s, or in no orbital, as between the atoms. Most metals' empty p shells aren't projected on, so their neighbours' counts and shares take in part of that weight.", "The d shell of Sc is wide enough to take in part of the neighbours' states, so its weight in the filled states and at the Fermi level can be too high.", "These states are calculated without spin–orbit coupling, which would split Ta 5d."], "structure": {"cell": {"a": 3.092, "b": 5.355, "c": 6.784}, "sites": [["Sc", "2a", 0, 0, 0], ["Ta", "2c", 0.5, 0.5, 0], ["B", "8l", 0, 0.3345, 0.2513]], "relaxed_in": "r²SCAN", "starting_structure": "a calculated one, made by putting other elements into a structure from the Materials Project or the Crystallography Open Database and relaxing it with the learned potential PET-OMat"}, "values": {"filled_shells": {"Sc 3d": {"electrons_per_atom": 2.0, "centre_eV": -3.69, "lower_mark_eV": -9.5, "upper_mark_eV": -1.0}, "Ta 5d": {"electrons_per_atom": 3.8, "centre_eV": -4.19, "lower_mark_eV": -9.4, "upper_mark_eV": -1.3}, "B 2p": {"electrons_per_atom": 2.5, "centre_eV": -5.34, "lower_mark_eV": -10.1, "upper_mark_eV": -2.6}}, "states_at_the_fermi_level_per_eV_per_atom": 0.11, "mean_states_per_eV_per_atom_in_ranges_from_the_fermi_level": {"−1.5 to 0 eV": 0.12, "−0.3 to 0 eV": 0.085, "0 to 0.3 eV": 0.14, "0 to 1.5 eV": 0.23}, "shares_at_the_fermi_level_percent": {"Ta 5d": 47, "Sc 3d": 25, "B 2p": 25, "the rest": 3}, "states_at_the_fermi_level_per_eV_per_atom_of_its_element": {"Sc 3d": 0.17, "Ta 5d": 0.32, "B 2p": 0.043}}, "ground_state": {"method": "r²SCAN", "program": "our DFT code", "energy_above_hull_meV_per_atom": 0, "magnetic_order": "none"}, "notes_on_the_results": {"notes": ["Within 1.5 eV of the Fermi level the density of states, per eV and atom and averaged over about 0.1 eV, is highest (0.35) at +1.20 eV. Within 1.5 eV of the Fermi level it is lowest (0.069) at −0.30 eV."]}, "run_times": {"this_property": ["Our DFT code, r²SCAN single point with density of states (6 atoms, 13×13×13 k-mesh, 24×24×24 k-mesh for the density of states): 21 s on 16 vCPUs (AMD EPYC)."]}}